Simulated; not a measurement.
{"formula": "Cu5AuZn7", "space_group": "Imm2", "property": "Bader charges", "method": {"name": "r²SCAN, with Bader's analysis of the density", "program": "our DFT code", "known_error": "In our tests on over 100 crystals, our DFT code's and VASP's mean charges of an element differed by 0.01 e in the median, and by about 0.3 e at most, in perchlorates, where our DFT code's match a calculation with all the electrons."}, "notes": ["Sites are numbered by element in the order of the structure's list, and are given only where an element's atoms differ by 0.05 e or more.", "A Bader charge is not an oxidation state: in a salt it's usually smaller, and in an alloy it also counts how the atoms share the space.", "Our own script averages the atoms' charges, and gives any maximum of the density on a bond between two like atoms of a non-metal or metalloid to those atoms.", "Electrons between the atoms, as in an electride, count as an atom's unless the density has a maximum there.", "The values leave out spin–orbit coupling."], "values": {"mean_charges_e": {"Cu": -0.19, "Au": -0.49, "Zn": 0.2}, "charges_of_unlike_sites_e": {"Zn1": 0.1, "Zn2": 0.25, "Zn3": 0.2, "Zn4": 0.22, "Zn5": 0.22}, "mean_basin_volumes_Å3": {"Cu": 12.5, "Au": 21.3, "Zn": 13.2}}, "structure": {"cell": {"a": 4.945, "b": 8.46, "c": 8.428}, "sites": [["Cu", "2a", 0, 0, 0], ["Cu", "8e", 0.2475, 0.2539, 0.008], ["Au", "2b", 0, 0.5, 0.231], ["Zn", "2a", 0, 0, 0.5208], ["Zn", "2b", 0, 0.5, 0.5639], ["Zn", "2b", 0, 0.5, 0.8927], ["Zn", "4d", 0, 0.1658, 0.2552], ["Zn", "4d", 0, 0.1844, 0.761]], "relaxed_in": "r²SCAN", "starting_structure": "a calculated one from the Alexandria database"}, "ground_state": {"method": "r²SCAN", "program": "our DFT code", "energy_above_hull_meV_per_atom": 65, "magnetic_order": "none"}, "run_times": {"this_property": ["Our DFT code, r²SCAN single point with Bader charges (13 atoms, 500 k-points): 57 s on 16 vCPUs (Intel Xeon)."]}}